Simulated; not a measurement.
{"formula": "C7H5KO5S", "space_group": "P-1", "property": "dielectric response", "method": {"name": "r²SCAN perturbation theory for the field, and r²SCAN+rVV10 finite displacements for the vibrations, at 0 K", "program": "dft"}, "notes": ["Harmonic stretches of bonds to H lie several per cent above the real ones.", "Any group that turns in the real crystal, and would add to the static permittivity, is held here in one orientation.", "The indices and the reflectance, at normal incidence, hold well below the gap and above the vibrations, and the polarisability is by Clausius and Mossotti's relation. A single permittivity is a mean over directions, and the single index and the reflectance follow from the mean electronic permittivity. The principal indices are listed lowest first, and the birefringence is their spread.", "Tensors have x along a and y in the plane of a and b, and a Born tensor is that of the atom at its site's listed position, with a row for each direction of the field. An element's sites are numbered in the structure's order.", "The listed frequencies are harmonic, at Γ and transverse, with each degenerate set given once. Stability away from Γ wasn't calculated.", "The remaining notes are on the crystal's structure and ground state.", "The gap in r²SCAN+rVV10 is typically 20 to 30% too narrow, by our tests."], "caution": "Some of these results are doubtful; see the notes after them.", "values": {"static_permittivity": 4.26, "electronic_permittivity": 2.72, "ionic_permittivity": 1.55, "refractive_index": 1.65, "principal_refractive_indices": [1.471, 1.664, 1.792], "birefringence": 0.321, "reflectance_below_the_gap": 0.06, "electronic_polarisability_Å3_per_formula_unit": 18.0, "static_permittivity_tensor": [[4.45, 0.18, 0.03], [0.18, 3.55, -0.57], [0.03, -0.57, 4.78]], "electronic_permittivity_tensor": [[2.81, 0, -0.17], [0, 2.4, -0.41], [-0.17, -0.41, 2.93]], "born_charges_e": [{"site": "K", "mean": 1.33, "tensor": [[1.36, -0.08, -0.12], [-0.07, 1.25, -0.2], [0, 0.01, 1.38]]}, {"site": "H1", "mean": 0.15, "tensor": [[0.17, 0.04, -0.05], [0.02, 0.14, 0.04], [-0.03, 0.05, 0.13]]}, {"site": "H2", "mean": 0.11, "tensor": [[0.05, -0.03, 0.1], [0.01, 0.19, 0.03], [0.04, 0.02, 0.11]]}, {"site": "H3", "mean": 0.89, "tensor": [[0.33, 0.09, -0.19], [0.14, 0.51, -0.45], [-0.42, -0.55, 1.83]]}, {"site": "H4", "mean": 0.13, "tensor": [[0.08, -0.04, 0.08], [0, 0.19, 0.03], [0.04, 0.01, 0.11]]}, {"site": "H5", "mean": 0.13, "tensor": [[0.13, 0.01, -0.05], [0.03, 0.18, 0.09], [-0.03, 0.04, 0.08]]}, {"site": "C1", "mean": -0.03, "tensor": [[0, 0.12, -0.3], [-0.12, -0.1, -0.03], [0.12, -0.08, 0.01]]}, {"site": "C2", "mean": -0.18, "tensor": [[-0.18, -0.19, 0.29], [0.01, -0.11, 0], [0.02, 0.03, -0.25]]}, {"site": "C3", "mean": 1.91, "tensor": [[2.23, 0.01, -0.17], [-0.09, 1.3, -1.01], [0.05, -1.15, 2.2]]}, {"site": "C4", "mean": -0.29, "tensor": [[-0.08, -0.16, 0.22], [-0.11, -0.22, 0.33], [0.18, 0.4, -0.56]]}, {"site": "C5", "mean": -0.18, "tensor": [[-0.08, -0.1, 0.04], [-0.08, -0.25, 0.03], [0.04, 0.05, -0.21]]}, {"site": "C6", "mean": -0.02, "tensor": [[-0.05, -0.09, 0.22], [0.08, -0.07, -0.13], [-0.14, -0.02, 0.06]]}, {"site": "C7", "mean": -0.17, "tensor": [[-0.01, 0.13, -0.23], [-0.07, -0.21, 0.13], [0.09, 0.09, -0.29]]}, {"site": "O1", "mean": -1.22, "tensor": [[-1.8, -0.19, 0.49], [-0.12, -0.74, 0.26], [0.31, 0.31, -1.12]]}, {"site": "O2", "mean": -1.33, "tensor": [[-1.21, 0.35, -0.1], [0.52, -1.53, 0.36], [-0.3, 0.31, -1.25]]}, {"site": "O3", "mean": -1.64, "tensor": [[-0.83, -0.03, 0.23], [-0.11, -1.33, 0.02], [0.12, -0.62, -2.74]]}, {"site": "O4", "mean": -1.36, "tensor": [[-1.08, 0.33, -0.34], [0.28, -1.01, 0.75], [-0.25, 0.91, -1.99]]}, {"site": "O5", "mean": -1.32, "tensor": [[-1.81, -0.32, 0.06], [-0.41, -0.95, 0.08], [0.09, -0.06, -1.22]]}, {"site": "S", "mean": 3.1, "tensor": [[2.79, 0.15, -0.17], [0.09, 2.77, -0.34], [0.09, 0.26, 3.72]]}], "infrared_active_frequencies_cm-1": [52, 84, 87, 95, 116, 129, 139, 156, 168, 180, 225, 268, 298, 357, 385, 418, 467, 484, 523, 552, 563, 629, 642, 702, 709, 776, 815, 861, 874, 966, 990, 1005, 1011, 1037, 1114, 1128, 1139, 1163, 1204, 1257, 1276, 1333, 1372, 1419, 1441, 1516, 1604, 1630, 1725, 3077, 3167, 3185, 3204, 3211], "permittivity_that_each_adds": [0.29, 0.02, 0.03, 0.03, 0.03, 0.17, 0.0, 0.21, 0.11, 0.08, 0.0, 0.0, 0.08, 0.03, 0.01, 0.0, 0.01, 0.0, 0.01, 0.02, 0.02, 0.06, 0.0, 0.02, 0.04, 0.01, 0.0, 0.0, 0.01, 0.02, 0.0, 0.05, 0.0, 0.0, 0.02, 0.0, 0.0, 0.02, 0.0, 0.02, 0.04, 0.0, 0.0, 0.0, 0.0, 0.0, 0.0, 0.0, 0.02, 0.03, 0.0, 0.0, 0.0, 0.0], "other_optical_frequencies_cm-1": [36, 49, 67, 79, 89, 105, 119, 128, 134, 146, 162, 166, 179, 234, 267, 298, 358, 386, 420, 468, 490, 522, 557, 566, 633, 642, 704, 709, 779, 817, 865, 886, 965, 992, 1001, 1012, 1040, 1115, 1128, 1142, 1171, 1205, 1252, 1279, 1334, 1374, 1417, 1442, 1516, 1605, 1631, 1721, 3077, 3166, 3189, 3205, 3211], "highest_polar_longitudinal_frequency_cm-1": 3211}, "structure": {"cell": {"a": 6.224, "b": 7.496, "c": 9.819, "alpha": 107.57, "beta": 99.72, "gamma": 101.67}, "sites": [["K", "2i", 0.2001, 0.2692, 0.0564], ["H", "2i", -0.0115, 0.8566, 0.2829], ["H", "2i", 0.0734, 0.1996, 0.487], ["H", "2i", 0.2921, 0.6282, 0.8605], ["H", "2i", 0.375, 0.2798, 0.6434], ["H", "2i", 0.4321, 0.323, 0.4095], ["C", "2i", 0.0769, 0.7811, 0.4755], ["C", "2i", 0.1112, 0.8107, 0.3475], ["C", "2i", 0.1835, 0.6946, 0.6946], ["C", "2i", 0.2378, 0.7292, 0.562], ["C", "2i", 0.3091, 0.7856, 0.3054], ["C", "2i", 0.4384, 0.7105, 0.5214], ["C", "2i", 0.4723, 0.7366, 0.3917], ["O", "2i", 0.0055, 0.706, 0.7277], ["O", "2i", 0.2277, 0.9513, 0.1139], ["O", "2i", 0.2614, 0.6219, 0.0244], ["O", "2i", 0.342, 0.6433, 0.772], ["O", "2i", 0.4004, 0.1137, 0.8384], ["S", "2i", 0.3564, 0.8177, 0.1399]], "relaxed_in": "r²SCAN+rVV10", "starting_structure": "a measured one from the Crystallography Open Database"}, "ground_state": {"method": "r²SCAN+rVV10", "program": "dft", "energy_above_hull_meV_per_atom": 168, "magnetic_order": "none"}, "notes_on_the_results": {"notes": ["Of the 1.55 that the ions add to the mean permittivity, 0.29 comes from the vibration at 52 cm⁻¹ (kinetic energy 63% O, 22% K and 11% C), 0.21 from that at 156 cm⁻¹ (56% K and 30% O) and 0.17 from that at 129 cm⁻¹ (63% K and 23% O). The polar vibrations' mean frequency, weighted by what each adds and taken over inverse squares, is 102 cm⁻¹.", "The lowest optical vibration's kinetic energy is 35% C, 34% O, 15% K and 14% S, and the highest one's 92% H.", "The lowest vibration at Γ, at 36 cm⁻¹, is too near zero to tell whether the crystal would distort.", "The structure's symmetry forbids piezoelectricity.", "The remaining notes are on the crystal's structure and ground state.", "Its volume ends 5% smaller than in the measured structure from which it began."], "on_the_method": {"known_error": "In our tests against measurements, in r²SCAN, electronic permittivities of main-group and closed-shell compounds were typically 4% too high (65 crystals), and static ones under 20 were 4% off (85, mostly measured at room temperature), but no tested crystal was molecular or hydrogen-bonded."}}, "run_times": {"this_property": ["r²SCAN+rVV10 finite-difference Γ-point phonons with their ground state (38 atoms, 36 k-points): 6.3 min on 16 vCPUs (AMD EPYC).", "r²SCAN DFPT permittivity and Born charges with their ground state (38 atoms, 36 k-points, further k-points of its own for the field's response): 31 s on 16 vCPUs (Intel Xeon).", "Together these used 1.8 vCPU-hours."]}}